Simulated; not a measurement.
{"formula": "ZrFeCoP2", "space_group": "I-4m2", "property": "orbital make-up of the electronic states", "method": {"name": "r²SCAN, with Löwdin's projections of the states", "program": "our DFT code", "known_error": "In our tests on 61 crystals, our DFT code and VASP agreed within 0.05 eV on a centre and 1 point on a share nine times in ten, but another choice of orbitals often changes a share by 10 to 60% of itself, and typically moves a centre by 0.1 eV, or by 0.3 for an early metal's d and 0.7 for a metal's p."}, "notes": ["Our DFT code projects the states on free atoms' orbitals, made orthogonal by Löwdin's method, and our own script averages over energy, so counts and shares are approximate.", "A shell's centre is the mean energy of the middle 80% of its filled states, over all its element's atoms, and its marks are the means around their 10% and 90% points. Its count includes its share of the bonds, so a formally empty shell has one too.", "Energies are from the Fermi level, and states are counted down to −12 eV, or −17 for Zr 4d and P 3p. A shell may have gaps between its marks, so its centre is a mean and needn't be a level. Weight in a distant band can pull a mark far out, and the centre too.", "Densities of states are of both spins, and are converged to about 5%, except beside narrow peaks and in dips. Those at the Fermi level are averaged over about 0.1 eV, so beside a steep edge they take in its tail.", "The rest of the states lies in shells that aren't named, such as most elements' outer s, or in no orbital, as between the atoms. Most metals' empty p shells aren't projected on, so their neighbours' counts and shares take in part of that weight.", "The remaining notes are on the crystal's structure and ground state.", "r²SCAN puts the magnetic metals Cr, Fe and Co too low in energy beside many of their compounds, so one that has been made can seem unstable, most of all where that element is among its competing phases.", "r²SCAN can give a metal moments that are too large, or that the real one lacks, and can choose the wrong order."], "structure": {"cell": {"a": 3.751, "c": 9.097}, "sites": [["Zr", "2a", 0, 0, 0], ["Fe", "2c", 0, 0.5, 0.25], ["Co", "2d", 0, 0.5, 0.75], ["P", "4e", 0, 0, 0.374]], "relaxed_in": "r²SCAN", "starting_structure": "a calculated one from the Alexandria database"}, "values": {"filled_shells": {"Zr 4d": {"electrons_per_atom": 3.2, "centre_eV": -3.13, "lower_mark_eV": -8.6, "upper_mark_eV": -0.5}, "Fe 3d": {"electrons_per_atom": 7.1, "centre_eV": -2.16, "lower_mark_eV": -5.1, "upper_mark_eV": -0.5}, "Co 3d": {"electrons_per_atom": 8.0, "centre_eV": -2.29, "lower_mark_eV": -5.0, "upper_mark_eV": -0.6}, "P 3p": {"electrons_per_atom": 3.6, "centre_eV": -5.66, "lower_mark_eV": -8.3, "upper_mark_eV": -3.1}}, "states_at_the_fermi_level_per_eV_per_atom": 0.48, "mean_states_per_eV_per_atom_in_ranges_from_the_fermi_level": {"−1.5 to 0 eV": 0.9, "−0.3 to 0 eV": 0.75, "0 to 0.3 eV": 0.32, "0 to 1.5 eV": 0.41}, "shares_at_the_fermi_level_percent": {"Fe 3d": 32, "Co 3d": 27, "Zr 4d": 22, "P 3p": 11, "the rest": 9}, "states_at_the_fermi_level_per_eV_per_atom_of_its_element": {"Zr 4d": 0.52, "Fe 3d": 0.76, "Co 3d": 0.64, "P 3p": 0.13}}, "ground_state": {"method": "r²SCAN", "program": "our DFT code", "energy_above_hull_meV_per_atom": 63, "magnetic_order": "antiferromagnetic"}, "notes_on_the_results": {"notes": ["Within 1.5 eV of the Fermi level the density of states, per eV and atom and averaged over about 0.1 eV, is highest (1.17) at −0.65 eV. It stays above half of that from −2.28 to −0.03 eV, which reaches beyond those 1.5 eV. Within 1.5 eV of the Fermi level it is lowest (0.22) at +0.40 eV."]}, "run_times": {"this_property": ["Our DFT code, r²SCAN single point with density of states (10 atoms, 400 k-points, 2,592-point k-mesh for the density of states, spin-polarised): 41 s on 16 vCPUs (AMD EPYC)."]}}